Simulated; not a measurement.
{"material": "amorphous SiO₂/largely crystalline HfO₂ with an oxide layer of 75% Ce and 25% Nb", "family": "dipole layers between amorphous silica and largely crystalline hafnia", "design": {"dopant": "Nb", "codopant": "Ce", "share": 75}, "added_cations_1e14_per_cm2": {"Ce": 5.44, "Nb": 1.81}, "method": "Learned potentials made this structure. NEP89 quenched the two films, and PET-MAD relaxed them, and then, with every mass set to 25 u, melted the middle of the stack at 5000 K, held it at 3200 K for 4.5 ps, cooled it to 1400 K in 9 ps and then to 100 K, and relaxed it. r²SCAN at 500 eV (PAW, Γ point, dipole correction) then relaxed it for up to 12 steps, towards 0.12 eV/Å. Atoms tagged 0 stayed where the potentials put them, and those tagged 2 moved as one body. The undoped stacks' and crystalline oxides' values were calculated beforehand in the DFT code, with the same PAW files. A threshold shift is the vacuum step of a blank, which is the same stack with a layer of HfO₂, less this stack's.", "check_against_measurements": "This method missed its check: for six elements, differences between mean shifts were 0.32 V off, where 0.25 was allowed and predicting no change gives 0.44. That supports a large change's direction, and not its size. The other quantities are unchecked. No measured shift was compared for Ce. No measured shift was compared for Nb.", "limits": "There is no silicon channel, gate metal or fixed charge, and the layer was put at the interface by hand. The potentials have no explicit long-range electrostatics. PET-MAD's energies favour large dipoles more than r²SCAN's do, so it probably exaggerates differences between layers. The slab's free faces can set its gap. The melt's height is fixed by an assumed volume for each oxide, which the added thickness mostly repeats.", "note": "This is one small glass. Its step scatters from glass to glass by 0.6 to 1.2 V, depending on the layer, so only the mean of many is a prediction. A state's shares are as the DFT code divides it among the atoms, and another division would give other shares.", "zero_of_the_shifts": "The blank only adds HfO₂ to HfO₂, which should shift nothing, yet its vacuum step lies 0.26 ± 0.05 V from that of the stack with no layer, for an unknown cause. So the zero of these shifts is unsure by about that much, and those from the blank were mostly more negative than the measured ones.", "threshold_shift_of_all_cells_V": {"mean": -0.548, "standard_error": 0.058, "cells": 121, "mean_from_the_stack_with_no_layer": -0.285}, "r2SCAN": {"vacuum_step_hafnia_less_silica_eV": -0.707, "slab_gap_eV": 1.147, "highest_filled_state_shares": {"O": 0.95, "Si": 0.0, "Hf": 0.05, "Ce": 0.0, "Nb": 0.0}, "lowest_empty_state_shares": {"O": 0.04, "Si": 0.0, "Hf": 0.0, "Ce": 0.96, "Nb": 0.0}, "threshold_shift_V": -0.882, "largest_force_left_eV_per_angstrom": 0.116, "dopants": {"Ce": {"effective_coordination_number": 5.17, "oxygen_bond_angstrom": 2.236, "share_of_its_oxygens_on_Si": 0.38, "share_of_its_oxygens_on_Hf": 0.55}, "Nb": {"effective_coordination_number": 4.65, "oxygen_bond_angstrom": 1.909, "share_of_its_oxygens_on_Si": 0.22, "share_of_its_oxygens_on_Hf": 0.44}}, "Si_O_Si_bridges": 41, "oxygens_on_one_Si": 14, "O_O_bonds": 0}, "structure_from_the_learned_potentials": {"cell_angstrom": [10.5, 10.5, 30.0], "elements": "O Si O O Si O O O O O O O Si Si O O Si Si O O Si O O O O O O Si Si O Si Si O Si Si Si O Si O O O Si Si O O O O O Si Si O O Si Si O O O O O O Si O O O O Si O O O O Si O O O O Hf O O Hf O O O O O O O Hf O O O O O O Hf O O O O Hf O O O Hf Hf O O Hf Hf O O O O O O O O Hf O Hf O Hf Hf O Hf O Hf O Hf O Hf Hf O Hf O O Hf O Hf Hf O O Hf O Hf O Ce O O O O O Nb O O O Ce Nb O Ce O Ce O O O Ce O O O Ce", "tags": "1110101000100111000001001001111110110001010111110001001000010100101100101222221122111122212121221122121111222111111212221222212121112121222112111111111111111111111111111", "positions_angstrom": [[2.328, 5.542, 10.432], [1.719, 8.504, 12.238], [0.157, 1.35, 9.851], [10.174, 3.996, 5.411], [6.37, 2.15, 11.813], [6.128, 1.006, 5.889], [5.747, 1.546, 10.428], [4.032, 7.667, 8.513], [0.287, 7.834, 7.727], [8.171, 8.088, 8.077], [6.945, 0.943, 12.73], [9.475, 1.37, 5.803], [5.433, 10.312, 6.784], [3.08, 4.265, 9.7], [9.65, 9.199, 10.029], [7.862, 0.248, 16.326], [9.619, 8.668, 8.477], [2.504, 10.096, 7.045], [2.319, 4.42, 5.79], [2.261, 8.677, 6.243], [0.765, 8.012, 6.183], [6.985, 6.84, 10.179], [1.303, 0.606, 6.672], [10.314, 9.224, 5.572], [9.142, 7.627, 14.843], [5.412, 8.695, 6.466], [7.575, 3.194, 5.713], [2.113, 5.652, 12.085], [4.665, 7.897, 15.462], [4.494, 4.137, 10.469], [9.164, 8.261, 13.343], [9.434, 0.351, 10.241], [10.144, 4.029, 10.014], [4.936, 7.294, 7.209], [4.711, 4.339, 12.079], [0.614, 2.736, 10.561], [6.409, 2.52, 8.016], [6.594, 1.3, 9.077], [6.242, 6.45, 7.656], [2.093, 3.006, 9.953], [8.523, 5.543, 8.635], [8.507, 0.777, 13.192], [10.264, 0.127, 6.456], [8.087, 0.956, 9.572], [0.498, 2.712, 12.154], [1.472, 8.805, 15.975], [8.077, 7.542, 12.403], [4.509, 8.915, 10.669], [9.132, 2.937, 6.12], [0.816, 5.0, 6.044], [6.099, 10.469, 8.266], [1.974, 8.526, 10.616], [6.217, 2.586, 6.39], [9.75, 4.507, 8.509], [2.529, 7.137, 12.629], [9.269, 3.171, 7.724], [0.504, 5.069, 7.642], [4.152, 6.164, 6.332], [0.719, 6.55, 5.479], [2.848, 1.178, 16.174], [3.755, 4.588, 6.563], [0.625, 5.316, 12.566], [2.544, 9.824, 8.637], [3.454, 4.271, 8.126], [2.375, 9.708, 13.113], [7.463, 6.754, 8.648], [5.215, 2.914, 12.659], [9.34, 0.543, 11.834], [3.888, 0.28, 6.643], [4.923, 3.544, 6.064], [3.283, 8.719, 9.613], [9.679, 10.195, 7.919], [4.011, 8.897, 18.748], [2.733, 2.39, 22.568], [0.007, 2.382, 22.763], [4.137, 7.631, 23.059], [2.765, 0.633, 24.52], [8.017, 0.634, 24.52], [8.358, 2.074, 16.902], [9.104, 9.355, 18.928], [0.001, 5.878, 22.768], [8.011, 4.132, 24.534], [6.717, 2.607, 17.95], [6.487, 4.227, 20.206], [9.519, 5.724, 18.897], [1.334, 3.688, 17.672], [9.384, 4.128, 23.059], [2.761, 4.13, 24.529], [0.326, 0.627, 24.578], [1.949, 3.43, 15.021], [2.724, 5.876, 22.571], [8.632, 9.759, 13.824], [7.974, 5.876, 22.573], [7.869, 5.764, 20.177], [7.984, 2.392, 22.573], [0.008, 9.376, 22.76], [8.64, 4.91, 13.624], [1.496, 4.404, 20.476], [1.475, 2.381, 24.151], [8.014, 7.629, 24.524], [3.591, 0.65, 20.87], [5.572, 7.636, 24.589], [5.388, 4.123, 18.256], [10.325, 0.588, 19.212], [5.803, 7.736, 16.624], [9.094, 4.151, 20.87], [4.137, 4.132, 23.058], [6.726, 2.384, 24.156], [5.254, 9.381, 22.767], [1.534, 7.585, 20.744], [0.536, 0.309, 14.831], [6.914, 5.698, 18.176], [9.169, 7.54, 20.87], [3.931, 4.2, 21.009], [4.261, 5.814, 18.846], [0.322, 7.63, 24.583], [5.325, 7.466, 18.536], [5.577, 0.632, 24.581], [9.389, 7.627, 23.056], [5.57, 4.132, 24.587], [1.593, 6.848, 16.554], [4.143, 0.634, 23.055], [2.762, 7.629, 24.526], [6.721, 5.882, 24.159], [5.258, 2.385, 22.766], [0.062, 3.928, 19.252], [5.25, 5.884, 22.772], [2.931, 9.237, 20.369], [2.731, 9.38, 22.57], [0.076, 7.717, 19.342], [2.818, 5.964, 20.384], [9.118, 2.421, 18.858], [1.474, 9.377, 24.151], [4.013, 9.374, 15.382], [7.983, 9.38, 22.571], [2.883, 2.553, 20.437], [0.32, 4.128, 24.585], [9.394, 0.629, 23.053], [6.724, 9.381, 24.153], [9.153, 0.565, 20.916], [6.584, 0.339, 20.198], [1.47, 5.876, 24.155], [4.064, 7.58, 20.965], [7.817, 9.343, 20.484], [5.836, 5.505, 12.252], [7.385, 2.284, 20.356], [8.889, 3.887, 16.229], [0.342, 5.61, 15.669], [10.161, 0.956, 17.249], [1.19, 9.605, 19.301], [0.142, 8.343, 12.655], [2.774, 3.018, 16.623], [3.275, 4.699, 12.725], [10.149, 7.633, 17.271], [1.042, 2.014, 19.851], [8.234, 5.232, 11.717], [2.293, 10.213, 15.016], [8.941, 1.93, 14.229], [8.805, 5.978, 16.396], [4.388, 3.98, 16.489], [5.776, 7.766, 11.985], [7.505, 3.255, 11.426], [5.369, 7.692, 13.996], [1.668, 6.516, 18.52], [9.607, 9.653, 16.09], [3.45, 6.864, 15.851], [6.764, 7.672, 19.953], [3.805, 2.819, 18.678], [0.022, 3.679, 14.056]]}, "structure_after_r2SCAN": {"cell_angstrom": [10.5, 10.5, 30.0], "elements": "O Si O O Si O O O O O O O Si Si O O Si Si O O Si O O O O O O Si Si O Si Si O Si Si Si O Si O O O Si Si O O O O O Si Si O O Si Si O O O O O O Si O O O O Si O O O O Si O O O O Hf O O Hf O O O O O O O Hf O O O O O O Hf O O O O Hf O O O Hf Hf O O Hf Hf O O O O O O O O Hf O Hf O Hf Hf O Hf O Hf O Hf O Hf Hf O Hf O O Hf O Hf Hf O O Hf O Hf O Ce O O O O O Nb O O O Ce Nb O Ce O Ce O O O Ce O O O Ce", "tags": "1110101000100111000001001001111110110001010111110001001000010100101100101222221122111122212121221122121111222111111212221222212121112121222112111111111111111111111111111", "positions_angstrom": [[2.424, 5.514, 10.408], [1.856, 8.439, 12.158], [0.158, 1.32, 9.828], [10.174, 3.996, 5.411], [6.422, 2.017, 11.872], [6.128, 1.006, 5.889], [5.786, 1.494, 10.46], [4.032, 7.667, 8.513], [0.287, 7.834, 7.727], [8.171, 8.088, 8.077], [6.951, 0.79, 12.8], [9.475, 1.37, 5.803], [5.433, 10.312, 6.784], [3.132, 4.215, 9.696], [9.638, 9.188, 10.034], [8.204, -0.165, 16.357], [9.619, 8.668, 8.477], [2.504, 10.096, 7.045], [2.319, 4.42, 5.79], [2.261, 8.677, 6.243], [0.765, 8.012, 6.183], [6.952, 6.859, 10.152], [1.303, 0.606, 6.672], [10.314, 9.224, 5.572], [9.391, 7.383, 14.697], [5.412, 8.695, 6.466], [7.575, 3.194, 5.713], [2.206, 5.592, 12.052], [5.023, 7.719, 15.322], [4.552, 4.042, 10.446], [9.321, 8.075, 13.235], [9.43, 0.341, 10.245], [10.157, 4.009, 10.006], [4.936, 7.294, 7.209], [4.812, 4.253, 12.049], [0.629, 2.705, 10.519], [6.409, 2.52, 8.016], [6.594, 1.3, 9.077], [6.242, 6.45, 7.656], [2.118, 2.976, 9.951], [8.523, 5.543, 8.635], [8.524, 0.577, 13.236], [10.264, 0.127, 6.456], [8.093, 0.946, 9.559], [0.487, 2.638, 12.106], [1.831, 8.564, 15.783], [8.294, 7.295, 12.28], [4.536, 8.917, 10.643], [9.132, 2.937, 6.12], [0.816, 5.0, 6.044], [6.099, 10.469, 8.266], [2.015, 8.406, 10.54], [6.217, 2.586, 6.39], [9.75, 4.507, 8.509], [2.632, 7.068, 12.598], [9.269, 3.171, 7.724], [0.504, 5.069, 7.642], [4.152, 6.164, 6.332], [0.719, 6.55, 5.479], [3.205, 0.923, 16.057], [3.755, 4.588, 6.563], [0.725, 5.21, 12.508], [2.544, 9.824, 8.637], [3.454, 4.271, 8.126], [2.624, 9.631, 12.925], [7.463, 6.754, 8.648], [5.27, 2.828, 12.673], [9.326, 0.53, 11.841], [3.888, 0.28, 6.643], [4.923, 3.544, 6.064], [3.311, 8.716, 9.585], [9.679, 10.195, 7.919], [4.399, 8.669, 18.45], [3.208, 2.078, 22.271], [0.482, 2.07, 22.465], [4.612, 7.32, 22.761], [3.24, 0.321, 24.222], [8.492, 0.322, 24.222], [8.734, 1.729, 16.603], [9.579, 9.045, 18.641], [0.476, 5.566, 22.47], [8.486, 3.821, 24.236], [7.144, 2.366, 17.659], [6.958, 3.966, 19.904], [9.96, 5.427, 18.647], [1.806, 3.517, 17.381], [9.859, 3.817, 22.761], [3.236, 3.818, 24.231], [0.802, 0.315, 24.28], [2.37, 3.099, 14.764], [3.2, 5.564, 22.274], [8.687, 9.518, 13.727], [8.45, 5.564, 22.275], [8.347, 5.477, 19.947], [8.459, 2.08, 22.275], [0.483, 9.065, 22.462], [8.846, 4.696, 13.793], [1.936, 4.088, 20.164], [1.95, 2.069, 23.853], [8.489, 7.318, 24.226], [4.046, 0.356, 20.574], [6.048, 7.324, 24.291], [5.825, 3.865, 17.966], [10.764, 0.303, 18.935], [6.151, 7.568, 16.48], [9.557, 3.84, 20.591], [4.612, 3.821, 22.76], [7.201, 2.072, 23.858], [5.729, 9.069, 22.469], [1.994, 7.279, 20.494], [0.826, 0.049, 14.632], [7.388, 5.432, 17.835], [9.639, 7.244, 20.6], [4.394, 3.887, 20.702], [4.711, 5.534, 18.579], [0.798, 7.318, 24.286], [5.71, 7.237, 18.394], [6.052, 0.321, 24.283], [9.864, 7.316, 22.758], [6.045, 3.821, 24.289], [1.992, 6.602, 16.307], [4.618, 0.323, 22.757], [3.237, 7.317, 24.228], [7.196, 5.57, 23.861], [5.733, 2.073, 22.468], [0.482, 3.612, 18.95], [5.726, 5.572, 22.474], [3.36, 8.955, 20.087], [3.207, 9.068, 22.272], [0.545, 7.436, 19.097], [3.257, 5.647, 20.102], [9.523, 2.106, 18.616], [1.949, 9.065, 23.853], [4.338, 9.166, 15.131], [8.459, 9.068, 22.273], [3.332, 2.251, 20.145], [0.795, 3.816, 24.287], [9.869, 0.317, 22.755], [7.199, 9.069, 23.855], [9.617, 0.255, 20.634], [7.061, 0.035, 19.891], [1.945, 5.565, 23.857], [4.545, 7.281, 20.623], [8.292, 9.052, 20.2], [5.991, 5.366, 12.184], [7.83, 2.0, 20.083], [9.529, 3.59, 16.183], [0.751, 5.371, 15.388], [10.56, 0.688, 16.984], [1.621, 9.311, 19.043], [0.288, 8.308, 12.582], [3.231, 2.786, 16.39], [3.388, 4.661, 12.69], [10.548, 7.298, 17.036], [1.512, 1.723, 19.488], [8.376, 5.021, 11.891], [2.603, 10.031, 14.853], [8.981, 1.623, 14.385], [9.137, 5.67, 16.241], [4.836, 3.756, 16.201], [5.872, 7.699, 11.857], [7.627, 3.068, 11.547], [5.771, 7.492, 13.876], [2.125, 6.253, 18.253], [9.967, 9.322, 15.947], [3.845, 6.632, 15.626], [7.247, 7.364, 19.711], [4.251, 2.554, 18.374], [0.381, 3.499, 14.087]]}, "run_times": ["melt and quench of 2 cells with the learned potential PET-MAD, 64 runs (169 atoms): 2,095 to 5,695 s each on 4 vCPUs (AMD EPYC, Intel Xeon).", "r²SCAN relaxation, 127 runs (169 atoms): 546 to 6,864 s each on 16 vCPUs (AMD EPYC, Intel Xeon).", "HSE06 single point, 4 runs (169 atoms): 672 to 1,962 s each on 16 vCPUs (AMD EPYC, Intel Xeon).", "r²SCAN relaxation, with no result as it passed its time limit: 21,604 s on 16 vCPUs (Intel Xeon)."]}